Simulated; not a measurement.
{"formula": "Ca3Ni2Ga4", "space_group": "C2/m", "property": "optical response and colour of a metal", "method": {"name": "r²SCAN", "program": "dft", "known_error": "In our tests on 21 metals, its reflectance near 633 nm missed the measured one by 4 percentage points in the median, but by 19 to 28 in copper, TiN and AuAl₂, and in an earlier test by 38 in VN."}, "notes": ["The spectrum is that of independent particles, without local fields or spin–orbit coupling. The free electrons' damping isn't calculated, but taken as 0.1 eV. The transitions between bands are smeared by 0.1 eV, and their lifetimes, which would smooth peaks and dips, are left out.", "A reflectance is a flat surface's at normal incidence, and the colour is that of its mirror reflection in daylight. They and ε are means over polarisations. The film is free-standing and has that mean ε, and the sunlight is AM1.5G. The sphere is far smaller than the wavelength, and a value for a range is a mean over photon energy.", "The lowest plasmon is taken as the first energy at which ε₁ rises through zero with an ε₂ under 2, or under 5 if that zero is sharp. The strongest peak of energy loss can lie far higher. Over 8 eV ε₁ often grazes zero, so the plasmon can be many eV wide, and another zero could have counted. Its energy hasn't been tested against measurement."], "values": {"unscreened_plasma_energy_of_free_electrons_eV": 3.09, "least_unscreened_plasma_energy_over_polarisations_eV": 2.12, "polarisation_of_plasmon_and_onset": "in the direction in which the crystal conducts best", "lowest_plasmon_eV": 12.91, "interband_onset_eV": null, "reflectance_percent": {"450 nm": 51, "550 nm": 60, "633 nm": 63, "650 nm": 63}, "permittivity_at_633_nm": {"ε1": -8.2, "ε2": 19}, "interband_ε2": {"0.5 eV": 62, "0.75 eV": 49, "1 eV": 32, "1.25 eV": 26, "1.5 eV": 23, "2 eV": 18, "3 eV": 7.9, "5 eV": 5.0}, "plasmonic_quality_−ε1/ε2_at_633_nm": 0.43, "colour_CIELAB": {"L*": 82, "a*": 0, "b*": 9, "C*": 9}, "sunlight_absorbed_by_an_opaque_piece_percent": 40, "daylight_through_a_10_nm_film_percent": 31, "width_of_hyperbolic_range_eV": 0.0, "absorption_of_a_small_sphere_in_water_um2_per_um3": {"400 to 700 nm": 23, "700 to 1350 nm": 5.1}, "mean_interband_ε2_from_800_to_2500_nm": 37}, "structure": {"cell": {"a": 10.788, "b": 4.265, "c": 8.178, "beta": 103.88}, "sites": [["Ca", "2a", 0, 0, 0], ["Ca", "4i", 0.3885, 0, 0.308], ["Ni", "4i", 0.3053, 0, 0.6363], ["Ga", "4i", 0.1167, 0, 0.4108], ["Ga", "4i", 0.2751, 0, 0.918]], "relaxed_in": "r²SCAN", "starting_structure": "a calculated one from the Alexandria database"}, "ground_state": {"method": "r²SCAN", "program": "dft", "energy_above_hull_meV_per_atom": 49, "magnetic_order": "none"}, "notes_on_the_results": {"notes": ["The free electrons' plasma energy is 3.09 eV (3.8 along b, 3.1 at 18° from c and 2.1 at 32° from a). The plasmon is given for light polarised in the direction in which the crystal conducts best. With the transitions between bands, the lowest plasmon lies at 12.91 eV, where that polarisation's ε₁ rises through zero and ε₂, with the free electrons' part, is 0.38.", "For light polarised in the direction in which the crystal conducts best, the ε₂ of the transitions between bands is already over 1 at 0.3 eV, the lowest energy that is looked at, so no onset is given. A clear window, in which it stays under 1 just above the plasmon, is looked for only where the plasmon lies under 5 eV.", "At 633 nm, by axis, ε is −13 + 17i along b, −10 + 19i at 20° from c and −1.4 + 21i at 33° from a. Depending on the polarisation, the reflectance runs from 56 to 69%, a contrast of 13 points.", "The absorption of a small sphere of it in water has no strong, clear peak between 0.5 and 5 eV, but rises to 83 μm² per μm³ by 5 eV. The sphere's plasmon needs ε₁ near −3.5 and a small ε₂.", "From 0.36 eV to 1.90 eV, ε₁ is negative for one polarisation and positive for another, and that is the widest of several such stretches. But to count as hyperbolic it has to be larger in size than ε₂ in both, and no such range is 0.05 eV wide. Within that stretch it comes nearest at 1.69 eV, where ε is −12 + 24i along b and 12 + 22i at 34° from a."]}, "run_times": {"this_property": ["r²SCAN single point with independent-particle optics (9 atoms, 384 k-points, 138 bands, k·p interpolation between the k-points): 78 s on 16 vCPUs (AMD EPYC)."]}}